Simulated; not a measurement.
{"formula": "TaN", "space_group": "Fm-3m", "property": "relaxed structure and ground state", "method": {"name": "rev-vdW-DF2", "program": "VASP 6.6.1", "in_general": "The crystal is relaxed with density functional theory in VASP, a plane-wave PAW code, using rev-vdW-DF2, a nonlocal van der Waals functional, with spin. DFT starts from a learned potential's guess (PET-MAD or PET-OMat) where that lies near the starting structure, and from the starting structure too where the guess goes far. A few collinear magnetic orders are tried wherever a moment survives, and the relaxation keeps the starting symmetry unless such an order lowers it. All this is at 0 K, for perfectly ordered crystals, without zero-point energy, spin–orbit coupling or a Hubbard U. VASP gives the energies, forces and stresses, and our own optimiser moves the atoms and the cell, with the stress corrected for the finite cutoff."}, "values": {"volume_Å3_per_atom": 10.65, "density_g_per_cm3": 15.19, "formation_energy_eV_per_atom": -1.024, "band_gap_eV": 0.0, "magnetic_order": "none"}, "structure": {"cell": {"a": 4.401}, "sites": [["Ta", "4a", 0, 0, 0], ["N", "4b", 0.5, 0.5, 0.5]], "relaxed_in": "rev-vdW-DF2", "starting_structure": "a calculated one from the Materials Project", "before_relaxation": {"space_group": "Fm-3m", "cell": {"a": 4.423}, "sites": [["Ta", "4a", 0, 0, 0], ["N", "4b", 0.5, 0.5, 0.5]]}}, "notes_on_the_results": {"notes": ["Relaxed TaN: space group Fm-3m, 2 atoms in the primitive cell, 10.65 Å³ per atom, 15.19 g/cm³", "Neighbours: Ta has 6 N at 2.20 Å and 12 Ta at 3.11 Å [TaN₆ octahedron]. N has 6 Ta at 2.20 Å.", "Formation energy: −1.024 eV per atom, from bcc Ta (space group Im-3m) and N₂ molecules.", "Magnetism: no moments. No lower state came from starting with parallel spins.", "Band gap (rev-vdW-DF2): none, so it is a metal. The density of states at the Fermi level, averaged over about 0.1 eV, is 0.37 per eV per atom."]}, "run_times": {"this_calculation": ["VASP, rev-vdW-DF2 single point, 3 runs (2 atoms, light settings): from 14 s (6×6×6 k-mesh, spin-polarised) to 17 s (12×12×12 k-mesh, spin-polarised) on 16 vCPUs, summing to 46 s.", "The learned potential PET-OMat, finite-difference Hessian to precondition DFT's relaxation, 2 runs (2 atoms): 6 to 7 s each on 4 vCPUs (AMD EPYC).", "VASP, rev-vdW-DF2 relaxation, 2 runs (2 atoms, 3 steps): 35 s (13×13×13 k-mesh) and 42 s (17×17×17 k-mesh) on 16 vCPUs (AMD EPYC).", "VASP, rev-vdW-DF2 single point with band energies (2 atoms, 2,000 k-points, bands at 177 k-points): 21 s on 16 vCPUs (AMD EPYC).", "Together these used 39 vCPU-minutes."]}}